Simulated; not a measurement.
{"formula": "ThOSe", "space_group": "P4/nmm", "property": "point defect", "of": {"defect": "O vacancy"}, "method": {"name": "r²SCAN supercell at one k-point, searched from several starting structures in PBEsol, corrected for its size, and set against HSE06's band edges", "program": "VASP 6.6.1, with our DFT code for the band edges and the permittivity, and pydefect 0.10.1 for the correction", "known_error": "Seven anion vacancies' levels were 0.6 eV from measured ones on average; formation energies were 0.5 eV off for Schottky and Frenkel pairs, nearly all in halides, and a like calculation of neutral oxygen vacancies was 0.8 eV off."}, "notes": ["Charges from +2 to 0 were calculated, in a supercell of 48 atoms whose images lie 10.7 Å apart. There, at one mean-value k-point, away from Γ, VASP relaxed five defect structures with PBEsol, and then, with r²SCAN, the best at each charge that the defect held. A relaxation stops, often at its first step in the second functional, once it is predicted to gain under 4 meV more in the first or 8 meV in the second, and that gain is counted. One that runs out of steps may have up to 50 meV left. The size correction (after Kumagai and Oba) uses a static permittivity of 22 to 26 by axis.", "The remaining notes are on the crystal's structure and ground state.", "The gap in r²SCAN is typically 20 to 30% too narrow, by our tests.", "With spin–orbit coupling a gap in r²SCAN is usually too narrow, so it needn't be nearer the real one than the gap without."], "caution": "Some of these results are doubtful; see the notes after them.", "values": {"host_band_gap_eV": 1.61, "stable_charges": [2, 1, 0], "further_charges_may_be_stable": true, "transition_levels": [{"charges": "+2/+1", "above_valence_band_eV": 0.8, "below_conduction_band_eV": 0.81}, {"charges": "+1/0", "above_valence_band_eV": 1.48, "below_conduction_band_eV": 0.13}], "formation_energy_with_fermi_level_at_valence_band_top_eV": {"+2": -2.13, "+1": -1.34, "0": 0.14}, "formation_energy_with_fermi_level_in_mid_gap_eV": -0.53, "growth_for_these_energies": {"favours_the_defect": "most", "chemical_potentials_from_elements_at_0_K_eV": {"O": -6.24}, "in_equilibrium_with": ["solid ThSe from the Materials Project"]}, "opposite_growth": {"chemical_potentials_from_elements_at_0_K_eV": {"O": -2.91}, "in_equilibrium_with": ["elemental Se", "solid ThO₂ from the Materials Project"], "adds_to_formation_energy_eV": 3.33}, "unpaired_electrons": {"+2": 0, "+1": 1, "0": 0}, "capture_of_a_carrier": {"charge_before": 2, "captures": "electron", "zero_phonon_line_eV": 0.81, "relaxation_energy_eV": 0.5, "mean_phonon_energy_meV": 23, "huang_rhys_factor": 21.4, "classical_barrier_to_nonradiative_capture_eV": 0.05, "emission_peak_if_radiative_eV": null, "emission_width_at_300_K_eV": null}}, "structure": {"origin_choice": 2, "cell": {"a": 4.038, "c": 7.071}, "sites": [["Th", "2c", 0.25, 0.25, 0.1876], ["O", "2a", 0.75, 0.25, 0], ["Se", "2c", 0.25, 0.25, 0.6384]], "relaxed_in": "r²SCAN", "starting_structure": "a measured one from the Crystallography Open Database"}, "ground_state": {"method": "r²SCAN", "program": "our DFT code", "energy_above_hull_meV_per_atom": 0, "magnetic_order": "none"}, "notes_on_the_results": {"notes": ["Aligned by the mean electrostatic potential, HSE06's valence-band top lies 0.28 eV below r²SCAN's, and its conduction-band bottom 0.09 eV above r²SCAN's, whose gap is 1.24 eV with the supercell's settings. These values leave out spin–orbit coupling, which narrows the ground state's gap by 0.20 eV. Unless it is said below, a deep level stays put while those edges move, so its depth changes by that edge's shift.", "At a charge of +2, its 4 nearest Th (at first 2.42 Å away) move about 0.2 Å outwards, and its 4 nearest O (at first 2.86 Å away) move by under 0.05 Å on average. At a charge of +1, with one unpaired electron and 79% of the atoms' spin on four Th, its 4 nearest Th (at first 2.42 Å away) move about 0.1 Å outwards, and its 4 nearest O (at first 2.86 Å away) move by under 0.05 Å on average. At a charge of 0, its 4 nearest Th (at first 2.42 Å away) move about 0.05 Å outwards, and its 4 nearest O (at first 2.86 Å away) move by under 0.05 Å on average.", "At a charge of +2 the defect can capture an electron from the conduction-band bottom, which frees 0.81 eV. The atoms then move, by 3.6 amu^½ Å in mass-weighted distance, and give 0.50 eV to phonons, so the emission peaks at 0.31 eV. Of that relaxation, 0.16 eV is the correction for the cell's size, mostly for the ions' polarisation beyond it. The motion and its forces are only those within the cell. By the forces that set off that motion, the phonons' mean energy is 23 meV, and so the Huang–Rhys factor is 21. That makes the band 0.26 eV wide at half its height in the cold, and 0.39 eV at 300 K. The two states' parabolas cross 0.05 eV up, which is the classical barrier to capture without light. Any error in HSE06's gap passes into these energies. Stiff modes rule the phonons' mean energy, so the Huang–Rhys factor is a lower bound. By these energies so much of what the capture frees goes to phonons that it would hardly give light, so its peak and width are only for information. In our tests in GaN, this method's emission peaks were 0.15 to 0.9 eV too low.", "Much of the conduction-band bottom lies on Th, whose 5f levels r²SCAN misplaces, so the defect's levels are less sure than usual. No run was made at a negative charge, since the search stops where PBEsol shows no level of the defect's own for more electrons, so such a state isn't ruled out.", "O₂ is taken as no richer than at 1000 K and 1 bar, and all else is at 0 K. With the Fermi level less than 1.34 eV above the valence-band top its energy is below zero, so it would form until it had pushed the Fermi level back."]}, "run_times": {"this_property": ["Our DFT code, r²SCAN single point (6 atoms, 72 k-points): 6 s on 4 vCPUs (AMD EPYC).", "Our DFT code, HSE06 single point (6 atoms, 128 k-points): 35 s on 16 vCPUs (AMD EPYC).", "Our DFT code, r²SCAN single point with band energies (6 atoms, 144 k-points, bands at 4 k-points): 7 s on 4 vCPUs (AMD EPYC).", "Our DFT code, r²SCAN DFPT Γ-point phonons, permittivity and Born charges with their ground state (6 atoms, 192 k-points, further k-points of its own for the field's response): 34 s on 16 vCPUs (AMD EPYC).", "pydefect, finite-size charge corrections, 7 runs: 2 to 4 s each on 4 vCPUs (Intel Xeon), summing to 20 s.", "Its runs, timed or not, include those on the perfect crystal, and any on an element, but not those behind its hull of competing phases."]}}